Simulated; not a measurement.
{"material": "A free film of tetragonal (P4₂/nmc) ZrO2 with (110) faces, 6 layers of cations thick, at -3% biaxial strain, bare", "series": ["A free film of tetragonal (P4₂/nmc) ZrO2 with (110) faces, 6 layers of cations thick, bare. What changes is the strain.", "A free film of a compound in the phase tetragonal (P4₂/nmc) with (110) faces, 6 layers of cations thick, at -3% biaxial strain, bare. What changes is the compound.", "A free film of ZrO2 with faces that come from the fluorite cube's {100}, 6 layers of cations thick, at -3% biaxial strain, bare. What changes is the phase and its face."], "method": "Plane-wave PAW DFT in VASP 6.6.1, with static nuclei and a 600 eV cutoff, on a neutral periodic film of Zr12O24 with 14 Å of vacuum and a dipole correction. It was cut from the crystal's r²SCAN+rVV10 structure (indexed on a cell of 3.595, 3.595 and 5.204 Å at 90.0°, 90.0° and 90.0°), with a face of 4.931 × 5.048 Å at 90.0°. Energies are on a 2×2 k-mesh that is shifted off Γ. Levels are on a 2×2 one with Γ, which can miss a band's edge, and so are HSE06's energies, as differences from r²SCAN+rVV10's. One-shot HSE06 is HSE06's energy and levels on r²SCAN+rVV10's orbitals, without self-consistency. There is no vibrational energy, substrate or electrode. The learned potential PET-MAD, with an electrostatic term of ours, relaxed 171 arrangements of a face on 1 cut between the layers of cations, with the inside held, and then 19 whole films. It also relaxed 26 starts made from the forms that like films take at another thickness or strain, in a smaller cell or in a like compound. With steps from PET-MAD, r²SCAN+rVV10 relaxed 3 structures, and this is the lowest that keeps the phase. The others ended +0.00 and -1.45 eV from it. No larger cell was searched, and no other phase unless this film or a like one fell into it. Every atom was free, with no symmetry. The other functionals' values are single points on that structure and on its crystal's. By our own marks, a film keeps its phase if at most a twentieth of its middle layers' bonds break, as few are new, and as vectors they lie within 0.3 Å of the crystal's on average, and keep 40% of the differences between their lengths. A bond that moves by over 1.2 Å counts as broken.", "known_errors": ["r²SCAN+rVV10's bare surface energies, as means over Wulff shapes, against 17 measured on oxides, nearly all by calorimetry on powders: 28% off on average (our mark is 25%), and 7 are too large in size; the changes between them are 79% off (mark 50%), and 37 of 49 go the right way. This missed our marks. The measurements disagree too: monoclinic ZrO2 has 3.45 J/m² by its heat of solution (Radha et al., 2009), and 1.93 by that of adsorbing water (Drazin and Castro, 2015).", "r²SCAN+rVV10's shifts of the outer atoms, against 18 from diffraction on TiO2, Al2O3, MgO and ZnO: 64% off on average (our mark is 40%), and 12 are too large in size; 16 of 18 have the right sign. This missed our marks.", "The crystals' ionisation energies in HSE06, one-shot or self-consistent, against 9 from photoemission on oxides and GaN: 7% off on average (our mark is 10%), and 3 are too large in size; the changes between them are 71% off (mark 50%), and 24 of 27 go the right way. This missed our marks.", "A search with twice the effort, from another seed, found a lower form, by over 0.02 J/m², in 0 of 40 bare films that keep their phase. The largest gain was 0.00 J/m², or 0% of their mean surface energy.", "The records give the forms so found, but a film with no such start may have missed as much.", "In PBEsol, Quantum ESPRESSO's energies for each area differ from VASP's by 1.1% on average, in 82 of our bare films.", "On average over the 319 of our bare ZrO2 films that had both, one-shot HSE06 differs from self-consistent HSE06 by 0.2% in the energy for each area, +0.05 eV (+0.6%) in the ionisation energy and +0.12 eV (+2.4%) in the gap."], "doubts": ["Some of these results are doubtful; see the notes after them."], "thickness_at_the_crystal's_density_nm": 1.54, "r²SCAN+rVV10_phase": "Of the 48 bonds that its middle has as cut, it has broken 0, and it has made 0 new. As vectors they lie 0.14 Å from the crystal's, and have 84% of the differences between their lengths. The coordination there is 7.1. So it keeps its phase. It is only metastable, as another film that was found lies 1.45 eV a cell (121 meV per cation) lower in r²SCAN+rVV10, at the same lattice. Of the 48 bonds that that one's middle has as cut, it has broken 0, and it has made 0 new. As vectors they lie 0.36 Å from the crystal's, and have 0% of the differences between their lengths. The coordination there is 6.2. So it has left its phase, as it was cut. Of the compound's crystals that we calculated, each turned and strained to fit, the nearest to its middle is tetragonal (P4₂/nmc), with the atoms a root-mean-square 0.02 Å off, and the next is cubic P-43m (the rhombohedral R3m phase before any strain), at 0.18 Å. So it may be the same phase turned or shifted.", "energies": {"about": "The film's energy over that of its crystal under the same strain, for the area of its two faces, so it's their mean.", "surface_energy_J_per_m2": {"r²SCAN+rVV10": 1.929, "r²SCAN": 1.644, "PBEsol": 1.629, "LDA": 1.997, "one-shot HSE06": 1.565, "HSE06": 1.567, "spread_as_percent_of_the_main_value": 22}, "the_compound's_usual_phase": "monoclinic (P2₁/c)", "the_film's_energy_over_that_phase's_crystal_meV_per_cation": {"r²SCAN+rVV10": 651.0, "r²SCAN": 612.0, "PBEsol": 566.2, "LDA": 586.2, "one-shot HSE06": 580.8, "HSE06": 579.3}, "its_own_crystal's_part_of_that_meV_per_cation": {"r²SCAN+rVV10": 151.4, "r²SCAN": 186.2, "PBEsol": 144.4, "LDA": 69.0, "one-shot HSE06": 175.7, "HSE06": 173.6}}, "r²SCAN+rVV10_stress": {"about": "The film's stress beyond its crystal's, as the mean of its two faces. It's positive where a face would shrink, and x is along the cell's first axis.", "surface_stress_N_per_m": {"xx": 5.19, "yy": 6.43, "xy": 0.04}, "the_crystal's_own_GPa": {"xx": -17.39, "yy": -13.6, "xy": 0.0}}, "levels_eV": {"the_top's_vacuum_over_the_bottom's": {"r²SCAN+rVV10": 0.0, "r²SCAN": 0.0, "PBEsol": 0.0, "LDA": 0.0, "HSE06": 0.0}, "about_the_edges": "Against the vacuum beside each face. The film's own edges are its last filled and first empty levels, wherever in the film they lie. The crystal's edges are those of the bulk, placed by the mean potential at the middle layers' cations, so they leave out surface states and confinement.", "the_film's_own_edges": {"r²SCAN+rVV10": {"top": {"ionisation_energy": 7.84, "electron_affinity": 3.86}, "bottom": {"ionisation_energy": 7.84, "electron_affinity": 3.87}, "gap": 3.98}, "one-shot HSE06": {"top": {"ionisation_energy": 8.61, "electron_affinity": 3.42}, "bottom": {"ionisation_energy": 8.61, "electron_affinity": 3.42}, "gap": 5.19}, "HSE06": {"top": {"ionisation_energy": 8.58, "electron_affinity": 3.5}, "bottom": {"ionisation_energy": 8.59, "electron_affinity": 3.5}, "gap": 5.09}}, "the_crystal's_edges": {"r²SCAN+rVV10": {"top": {"ionisation_energy": 8.23, "electron_affinity": 3.86}, "bottom": {"ionisation_energy": 8.24, "electron_affinity": 3.87}, "gap": 4.37}, "one-shot HSE06": {"top": {"ionisation_energy": 8.98, "electron_affinity": 3.39}, "bottom": {"ionisation_energy": 8.98, "electron_affinity": 3.39}, "gap": 5.59}, "HSE06": {"top": {"ionisation_energy": 9.03, "electron_affinity": 3.51}, "bottom": {"ionisation_energy": 9.03, "electron_affinity": 3.51}, "gap": 5.52}}}, "r²SCAN+rVV10_structure": {"about": "Coordinations are Hoppe's effective ones, with their weighted bond lengths. An anion's charge is Bader's, with its hydrogens'. A face's anions are those down to 1.2 Å under its outer layer of cations.", "space_group_within_0.05_A": "P222_1", "its_cut_leaves_two_like_faces": true, "the_crystal": {"coordination": 7.3, "bond_A": 2.151, "bader_charge_e": 2.69, "anions": ["8 O on 4 cations at 2.19 Å, -1.34 e"]}, "layers_of_cations_from_the_top": {"coordination": [4.9, 6.6, 7.1, 7.1, 6.6, 4.9], "bond_A": [2.06, 2.138, 2.151, 2.152, 2.138, 2.059], "bader_charge_e": [2.6, 2.68, 2.68, 2.68, 2.68, 2.6]}, "spacings_between_them_A": [2.65, 2.602, 2.588, 2.601, 2.649], "their_changes_from_the_crystal's_percent": [3.0, 1.1, 0.6, 1.1, 2.9], "each_face's_anions_and_any_foreign_ones_inside": {"top": ["2 O on 2 cations at 2.02 Å, -1.26 e", "2 O on 4 cations at 2.22 Å, -1.33 e"], "bottom": ["2 O on 2 cations at 2.02 Å, -1.26 e", "2 O on 4 cations at 2.22 Å, -1.34 e"]}, "cell_A": [[4.931, 0.0, 0.0], [0.0, 5.048, 0.0], [0.0, 0.0, 29.1]], "fractional_positions": {"O": "0.2505 0.7534 0.7587; 0.7489 0.2479 0.7587; 0.7512 0.7422 0.6905; 0.2484 0.2592 0.6905; 0.7534 0.2415 0.6696; 0.2462 0.7600 0.6696; 0.7597 0.7779 0.5953; 0.2399 0.2236 0.5952; 0.7491 0.2824 0.5838; 0.2505 0.7191 0.5838; 0.7497 0.2055 0.5000; 0.2497 0.7957 0.5000; 0.2497 0.2852 0.5000; 0.7497 0.7160 0.5000; 0.7504 0.2820 0.4161; 0.2492 0.7188 0.4161; 0.7400 0.7775 0.4047; 0.2596 0.2233 0.4047; 0.7460 0.2407 0.3304; 0.2533 0.7596 0.3304; 0.7483 0.7414 0.3095; 0.2511 0.2588 0.3095; 0.7506 0.2473 0.2413; 0.2490 0.7529 0.2413", "Zr": "0.4998 0.5007 0.7257; 0.9998 0.0007 0.7241; 0.4998 0.0007 0.6343; 0.9998 0.5007 0.6334; 0.9998 0.0007 0.5460; 0.4997 0.5006 0.5429; 0.9997 0.5006 0.4570; 0.4998 0.0005 0.4540; 0.4999 0.5004 0.3666; 0.9999 0.0003 0.3657; 0.4998 0.0001 0.2759; 0.9998 0.5002 0.2743"}}, "notes_on_the_results": {"doubts": ["Any faces with which it leaves its phase are passed over, so its faces needn't be those that it has at other thicknesses.", "No barrier towards the lower film was calculated, so this one may only rest on a shoulder on the way there."]}, "run_times": ["a crystal's r²SCAN+rVV10 relaxation in VASP, with steps from PET-MAD, 10 runs (12 to 24 atoms): 274 to 1,537 s each on 16 vCPUs (AMD EPYC, Intel Xeon).", "a crystal's r²SCAN+rVV10 relaxation in VASP, with steps from PET-MAD, 3 runs (12 atoms): 330 to 510 s each on 8 vCPUs (AMD EPYC, Intel Xeon).", "a search of the faces with the learned potential PET-MAD, 2 runs (36 atoms): 157 to 235 s each on 16 vCPUs (AMD EPYC, Intel Xeon).", "a film's r²SCAN+rVV10 relaxation in VASP, with steps from PET-MAD, 4 runs (36 atoms): 387 to 904 s each on 16 vCPUs (AMD EPYC, Intel Xeon).", "relaxations with the learned potential PET-MAD, 4 runs (36 atoms): 37 to 102 s each on 8 vCPUs (AMD EPYC).", "a film's single points in VASP, in r²SCAN+rVV10, r²SCAN, PBEsol and the LDA, with Bader's charges by critic2 (36 atoms): 592 s on 16 vCPUs (AMD EPYC).", "a film's one-shot HSE06 single point in VASP, after one in r²SCAN+rVV10 (36 atoms): 346 s on 16 vCPUs (AMD EPYC).", "a film's HSE06 single point in VASP, after one in r²SCAN+rVV10 (36 atoms): 1,647 s on 32 vCPUs (AMD EPYC).", "a crystal's single points in VASP, in r²SCAN+rVV10, r²SCAN, PBEsol and the LDA, with Bader's charges by critic2, 2 runs (12 atoms): 183 to 221 s each on 8 vCPUs (AMD EPYC, Intel Xeon).", "a crystal's one-shot HSE06 single point in VASP, after one in r²SCAN+rVV10, 4 runs (12 atoms): 127 to 197 s each on 8 vCPUs (AMD EPYC).", "a crystal's HSE06 single point in VASP, after one in r²SCAN+rVV10, 2 runs (12 atoms): 736 to 762 s each on 16 vCPUs (AMD EPYC, Intel Xeon).", "a crystal's single points in VASP, in r²SCAN+rVV10, r²SCAN, PBEsol and the LDA, with Bader's charges by critic2, 2 runs (12 atoms): 155 to 179 s each on 16 vCPUs (AMD EPYC).", "a crystal's HSE06 single point in VASP, after one in r²SCAN+rVV10, 2 runs (12 atoms): 952 to 1,148 s each on 32 vCPUs (AMD EPYC)."]}